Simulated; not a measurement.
{"formula": "RbCr2HfO8", "space_group": "C2/m", "property": "plasma frequency and Fermi velocity", "method": {"name": "r²SCAN+U (U = 1 eV on Cr)", "program": "The DFT code and BoltzTraP2 26.3.1", "known_error": "In our tests on 28 metals, its plasma frequencies missed the measured ones by 13% in the median and were mostly too high, most of all in the magnets Fe and FeSn, at 1.7 and 2.6 times the measured."}, "notes": ["BoltzTraP2 interpolated the bands from 746 irreducible k-points. The sums over the Fermi surface are at 300 K, without spin–orbit coupling. The plasma frequency is Drude's, unscreened. All electrons are taken to have one mean free path λ, which isn't calculated. Correlations that make electrons heavier are left out.", "These figures depend on the U, and this method can leave a real Mott insulator metallic.", "These are the figures of the magnetic order that is given, and can change much with that order.", "The remaining notes are on the crystal's structure and ground state.", "r²SCAN+U can choose the wrong magnetic order, or give one to a crystal that really has none."], "caution": "The crystal's structure or ground state is in some doubt; see the notes after the results.", "structure": {"cell": {"a": 9.253, "b": 5.638, "c": 8.086, "beta": 93.91}, "sites": [["Rb", "2a", 0, 0, 0], ["Cr", "4i", 0.3631, 0, 0.7154], ["Hf", "2c", 0, 0, 0.5], ["O", "4i", 0.2129, 0, 0.587], ["O", "4i", 0.3215, 0, 0.904], ["O", "8j", 0.0409, 0.2539, 0.3241]], "relaxed_in": "r²SCAN+U (U = 1 eV on Cr)", "starting_structure": "a calculated one from the Alexandria database"}, "values": {"plasma_frequency_eV": 1.0, "rms_fermi_velocity_1e5_m_per_s": 1.73, "resistivity_times_mean_free_path_1e-16_ohm_m2": 90.1, "lowest_plasma_frequency_eV": 0.25, "highest_plasma_frequency_eV": 1.3, "resistivity_times_mean_free_path_along_best_axis_1e-16_ohm_m2": 51.2, "resistivity_times_mean_free_path_along_worst_axis_1e-16_ohm_m2": null, "spin_polarisation_of_current_percent": 100}, "ground_state": {"method": "r²SCAN+U", "program": "dft", "energy_above_hull_meV_per_atom": 67, "magnetic_order": "ferromagnetic", "kind_of_order_is_decided_in_this_method": false}, "notes_on_the_results": {"notes": ["The plasma frequency is 1.30 eV along a, 1.11 along b and 0.25 normal to the ab plane, with a root mean square of 1.00.", "The resistivity times λ is 51.2 × 10⁻¹⁶ Ω m² along a, 77.7 along b and 1100 normal to the ab plane, with a harmonic mean of 90.1. A product of over 999 isn't given as a value, since it is only rough, and the k-mesh's noise can make it far too low.", "The mean plasma frequency is 1.00 eV for the majority spin and 0.00 eV for the minority spin, which add in squares. In these sums the two spins have 0.22 and 0.00 states per eV and atom. With one relaxation time, the current's spin polarisation is 100%, in favour of the majority spin.", "The remaining notes are on the crystal's structure and ground state.", "The magnetic order is undecided, since the lowest states are too close to rank with confidence.", "The ground state's Fermi level lies about 0.4 eV above a gap of about 2.1 eV, with 1 electron between them for every 12 atoms.", "The crystal comes out as a metal with its U, which suits insulators: a U favours moments, and an order of charges or orbitals that would open a gap can be missed."]}, "run_times": {"this_property": ["r²SCAN+U single point with band energies, 5 runs (12 atoms, 480 k-points, spin-polarised): from 42 s (bands at 105 k-points) to 77 s (bands at 277 k-points) on 16 vCPUs (Intel Xeon), summing to 5.4 min.", "BoltzTraP2, band interpolation and Boltzmann transport, 3 runs (12 atoms, 4 bands): from 3 s (105 irreducible k-points) to 3 s (746 irreducible k-points) on 4 vCPUs (AMD EPYC), summing to 9 s.", "Together these used 87 vCPU-minutes."]}}